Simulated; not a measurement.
{"material": "Pm-3m TiRe(111) on P4₂/n Ag₄SiO₄(101)", "family": "metals on semiconductors and insulators", "design": {"substrate": "Ag4SiO4", "film": "TiRe", "fit": 1}, "method": "One abrupt interface between two stoichiometric slabs in vacuum, at 0 K, with the film strained to the substrate. Indices are on the axes of each space group's standard setting. Each crystal was relaxed beforehand in r²SCAN+rVV10 in VASP. The learned potential PET-MAD ranked its faces and endings, and with D3 chose the arrangement, and but for magnetic metals and some other magnets set the film's thinning and inner displacements and each slab's far face, which DFT holds as they are. r²SCAN+rVV10 in our DFT code (PAW, 480 eV, dipole correction) relaxed up to 6 Å on each side of the interface, and the same atoms of each slab alone, for up to three pairs of endings. The values are those of the pair with the highest work of separation less the cost of its two cuts, which is the potential's less what the bare slabs gain in DFT. Band edges are those of the unstrained bulk crystals in HSE06, plus any spin–orbit shift from r²SCAN in VASP, lined up by the atoms' potentials in each slab's middle, and followed to the interface along any field there.", "check_against_measurements": {"summary": "The barriers were compared with published measurements on 249 pairs, whatever face was measured and with a pair's two barriers related by its measured gap, and were 0.45 eV off for electrons and 0.53 for holes (root mean square), with the largest misses on wide gaps. Their differences between two substrates under one metal beat predicting none, though for electrons only narrowly without the gaps of over 5 eV, but those between two metals on one substrate didn't: they were 0.44 eV off against 0.38, though 70% of those measured at 0.2 eV or more had the right sign. The works were compared with those of 62 pairs, mostly from liquid drops on ceramics or glass and then raised by 28% (the median by which the solid metals' calculated surface energies exceed their liquids' measured surface tensions), and were 0.76 J/m² too high on average, most of all on nitrides, SiC and diamond, and their differences were worse than predicting none (1.04 against 0.54 J/m²). The dipole is unchecked. Where two metals' barriers were calculated to differ by 0.65 eV or more, the measured difference was typically a third of that, so a ranking of metals is the calculation's, and may not hold in real contacts. The 25 electron barriers that were calculated at 0.6 eV or less, with 1.5 eV or more for holes, were 0.5 eV too low on average. About a fifth of the library was added after this comparison: most of its magnets, ordered alloys and semimetals, every crystal of over 24 atoms, and those with Pr, Nd or a noble gas. Eleven electron barriers with those metals, seven of them Cr's, were then 0.77 eV off, or 0.43 without Cr on BN, which was 2.2 eV too low. Three more were stopped unfinished.", "properties": {"electron barrier": {"bar": "missed, with an error in a change of substrate of 0.63 eV, against a bar of 0.40 and 1.31 for predicting no change", "least_change_taken_as_resolved": "0.65 eV"}, "hole barrier": {"bar": "missed, with an error in a change of substrate of 0.80 eV, against a bar of 0.40 and 1.71 for predicting no change", "least_change_taken_as_resolved": "0.8 eV"}}, "failed": {"a barrier's change between two metals on one substrate": "an error of 0.44 eV, against a bar of 0.40 and 0.38 for predicting no change", "work of separation": "an error in a change of 1.04 J/m², against a bar of 0.45 and 0.54 for predicting no change"}}, "known_limit": "Against measurements of liquid metals on crystals with a gap, this method's works of separation did worse than predicting no change. They are those of ideal, clean faces, and can be many times the measured ones, above all on diamond, SiC and nitrides.", "warnings": ["Nothing tests how far the two crystals would react in time, or whether this interface could be grown. Other faces, endings or oxygen contents can give very different values."], "caution": "Some of these results are doubtful; see the notes after them.", "substrate": {"formula": "Ag4SiO4", "space_group": "P4_2/n", "lattice_lengths_A": [7.396, 7.396, 4.676], "face": "(101)", "cells_in_the_ending": 1, "outer_planes_before_relaxing": "Ag, AgO at 0.8 Å, AgO at 1.3 Å, AgO at 1.7 Å", "on_the_relaxed_bare_face": "each element's outermost atom lies at a depth of 0.0 Å for O, 0.1 Å for Ag and 1.4 Å for Si", "hse06_gap_eV": 1.8, "r2scan_rvv10_gap_without_spin_orbit_coupling_eV": 0.93, "spin_orbit_coupling_included": true, "bare_ionisation_energy_eV": 5.96, "bare_electron_affinity_eV": 4.16}, "film": {"formula": "TiRe", "space_group": "Pm-3m", "lattice_lengths_A": [3.097, 3.097, 3.097], "face": "(111)", "cells_in_the_ending": 1, "outer_planes_before_relaxing": "Ti, Re at 0.9 Å, Ti at 1.8 Å, Re at 2.7 Å", "on_the_relaxed_bare_face": "each element's outermost atom lies at a depth of 0.0 Å for Ti and 0.8 Å for Re", "note": "The lattice lengths are the unstrained crystal's, and the bare levels the strained film's.", "bare_work_function_eV": 3.73}, "fit": "4 cells of TiRe(111) on 1 of Ag₄SiO₄(101), with [1-21] along [010], in 64.7 Å² and 164 atoms; the film is strained by −0.1% and −2.5% in the plane and +1.6% along its normal", "values": {"electron_barrier_eV": 0.78, "hole_barrier_eV": 1.02, "work_of_separation_J_per_m2": 3.89, "shortest_distance_across_A": 1.91, "interface_dipole_eV": -1.21}, "standard_errors": {"work_of_separation_J_per_m2": 0.05, "electron_barrier_eV": 0.31, "hole_barrier_eV": 0.31, "interface_dipole_eV": 0.27, "shortest_distance_across_A": 0.04}, "definitions": {"electron_barrier_eV": "The substrate's conduction edge less the Fermi level.", "hole_barrier_eV": "The Fermi level less the substrate's valence edge.", "work_of_separation_J_per_m2": "The energy to part the interface into two relaxed slabs, with the film still strained.", "shortest_distance_across_A": "The shortest distance between an atom of the substrate and one of the film.", "interface_dipole_eV": "How far joining raises the film's levels against the substrate's, from where a common vacuum level puts them.", "standard_errors": "Rough allowances for tied endings, a field in a slab, charge in r²SCAN's bands or a semimetal's gap on the k-mesh. They aren't statistical, and leave out the method's own error."}, "search": ["the learned potential PET-MAD, with D3's dispersion, relaxed 64 placings of 4 pairs of endings, and has a work of separation of 4.27 J/m² for this one", "Ag₄SiO₄ ends, before relaxing and in one cell of its face, in Ag, AgO at 0.8 Å, AgO at 1.3 Å, AgO at 1.7 Å", "TiRe ends, before relaxing and in one cell of its face, in Ti, Re at 0.9 Å, Ti at 1.8 Å, Re at 2.7 Å"], "other_endings": ["in the same DFT with Ag₄SiO₄ ending in AgO, Ag at 0.3 Å, AgO at 0.8 Å, AgO at 1.2 Å, which ranks 0.04 J/m² behind: electron barrier 0.16 eV, hole barrier 1.64 eV, dipole −0.67 eV and work of separation 3.80 J/m², with a bare ionisation energy of 6.04 eV for Ag₄SiO₄ and Ti–O nearest across (its joined cell's furthest atom, of O, moved 2.71 Å; less sure, for a field in a slab, a rearranged joined cell and the start of a reaction or of mixing)", "in the same DFT with Ag₄SiO₄ ending in AgO, Ag at 0.3 Å, AgO at 0.8 Å, AgO at 1.2 Å and TiRe ending in Re, Ti at 0.9 Å, Re at 1.8 Å, Ti at 2.7 Å, which ranks 0.44 J/m² behind: electron barrier 0.65 eV, hole barrier 1.15 eV, dipole −0.44 eV and work of separation 3.34 J/m², with a bare ionisation energy of 6.04 eV for Ag₄SiO₄, a bare work function of 4.45 eV for TiRe and Re–O nearest across (its joined cell's furthest atom, of Ag, moved 1.47 Å; less sure, for a rearranged joined cell and the start of a reaction or of mixing)", "another pair of endings ties with the first, in this ranking or in the potential's alone, so its values could have come first"], "bonding": "shortest distance across 1.91 Å (Ti–O, the film's atom first); contacts within 1.17 times their covalent radii and 0.7 Å of both atoms' shortest: Ti–O 12.4 per nm² at 1.91–2.38 Å, Re–O 4.6 per nm² at 2.13–2.20 Å, Ti–Ag 3.1 per nm² at 2.66–2.89 Å, Re–Ag 1.5 per nm² at 2.78 Å", "structure": {"cell_A": [[7.396, 0.0, 0.0], [0.0, 8.75, 0.0], [0.0, 0.0, 50.4]], "symbols": "Ag O Ag O Ag Ag O O Si Si O O Ag Ag O Ag O Ag Ag O Ag O Ag Ag O O Si Si O O Ag Ag O Ag O Ag Ag O Ag O Ag Ag O O Si Si O O Ag Ag O Ag O Ag Ag O Ag O Ag Ag O O Si Si O O Ag Ag O Ag O Ag Ag O Ag O Ag Ag O O Si Si O O Ag Ag O Ag O Ag Ag O Ag O Ag Ag O O Si Si O O Ag Ag O Ag O Ag Re Ti Re Ti Re Ti Re Ti Re Ti Re Ti Re Ti Re Ti Re Ti Re Ti Re Ti Re Ti Re Ti Re Ti Re Ti Re Ti Re Ti Re Ti Re Ti Re Ti Re Ti Re Ti Re Ti Re Ti Re Ti Re Ti Re Ti Re Ti", "substrate_atoms": 108, "positions_from_the_learned_potential_A": [[6.71, 8.6, 7.61], [0.67, 3.17, 7.76], [1.58, 1.39, 7.95], [2.45, 8.27, 8.11], [4.12, 2.65, 8.78], [1.08, 6.8, 8.6], [4.87, 0.41, 8.62], [7.1, 5.38, 9.02], [0.12, 3.79, 9.14], [3.71, 8.12, 9.18], [4.22, 6.61, 9.27], [6.19, 2.99, 9.67], [2.97, 5.01, 9.82], [6.35, 0.58, 10.24], [1.31, 3.73, 10.32], [2.32, 1.92, 10.73], [3.19, 8.71, 10.64], [6.06, 6.11, 10.79], [5.09, 3.4, 11.45], [0.46, 0.68, 11.73], [1.29, 7.47, 11.84], [2.43, 5.73, 12.18], [4.45, 0.2, 12.36], [0.81, 4.42, 12.65], [4.97, 6.49, 12.63], [6.9, 2.8, 13.08], [0.0, 1.25, 13.19], [3.7, 5.62, 13.19], [4.19, 4.06, 13.3], [6.14, 0.33, 13.71], [2.9, 2.44, 13.72], [6.59, 6.61, 14.05], [1.26, 1.17, 14.24], [2.41, 8.17, 14.57], [3.21, 6.19, 14.65], [6.11, 3.59, 14.9], [4.99, 0.78, 15.43], [0.49, 6.93, 15.69], [1.29, 4.95, 15.76], [2.44, 3.2, 16.1], [4.5, 6.51, 16.29], [0.8, 1.93, 16.62], [4.95, 4.03, 16.62], [6.9, 0.3, 17.03], [0.0, 7.5, 17.14], [3.7, 3.12, 17.14], [4.19, 1.56, 17.26], [6.14, 6.59, 17.66], [2.9, 8.69, 17.67], [6.59, 4.11, 18.0], [1.26, 7.42, 18.19], [2.41, 5.67, 18.53], [3.21, 3.69, 18.6], [6.11, 1.09, 18.86], [4.99, 7.03, 19.38], [0.49, 4.43, 19.64], [1.29, 2.45, 19.71], [2.44, 0.7, 20.05], [4.5, 4.01, 20.24], [0.8, 8.18, 20.57], [4.95, 1.53, 20.58], [6.9, 6.55, 20.98], [0.0, 5.0, 21.1], [3.7, 0.62, 21.1], [4.19, 7.82, 21.21], [6.14, 4.09, 21.62], [2.9, 6.19, 21.62], [6.59, 1.61, 21.95], [1.26, 4.92, 22.14], [2.41, 3.17, 22.48], [3.21, 1.19, 22.55], [6.11, 7.34, 22.81], [4.99, 4.53, 23.34], [0.49, 1.93, 23.59], [1.29, 8.7, 23.67], [2.44, 6.95, 24.0], [4.5, 1.51, 24.19], [0.8, 5.68, 24.52], [4.95, 7.79, 24.53], [6.9, 4.06, 24.94], [0.0, 2.5, 25.05], [3.7, 6.87, 25.05], [4.19, 5.32, 25.16], [6.11, 1.65, 25.6], [3.01, 3.66, 25.79], [6.76, 8.06, 25.77], [1.27, 2.34, 26.07], [2.84, 0.99, 26.87], [3.2, 7.41, 26.51], [6.13, 5.39, 26.67], [5.14, 2.25, 27.6], [0.19, 8.6, 27.73], [1.31, 6.42, 27.22], [3.19, 5.19, 29.26], [4.83, 8.29, 27.91], [0.8, 3.78, 27.73], [5.62, 6.66, 29.23], [7.1, 2.15, 29.24], [0.33, 0.67, 29.06], [4.75, 5.37, 29.63], [5.54, 4.0, 29.54], [7.15, 8.58, 30.39], [3.1, 2.82, 29.35], [0.39, 5.52, 29.66], [1.9, 0.82, 29.48], [2.56, 7.42, 29.67], [4.56, 5.77, 31.28], [4.76, 0.82, 30.37], [0.0, 5.13, 42.79], [6.18, 2.93, 42.14], [1.25, 2.93, 41.44], [0.02, 5.12, 40.34], [6.18, 2.94, 39.48], [1.25, 2.94, 38.56], [0.02, 5.12, 37.66], [6.18, 2.93, 36.76], [1.26, 2.93, 35.85], [0.02, 5.11, 34.98], [6.21, 2.92, 33.96], [1.27, 2.93, 33.16], [0.11, 5.11, 32.31], [6.53, 3.06, 30.94], [0.0, 0.75, 42.79], [6.18, 7.31, 42.14], [1.25, 7.31, 41.44], [0.02, 0.75, 40.34], [6.18, 7.31, 39.48], [1.25, 7.31, 38.56], [0.02, 0.75, 37.66], [6.18, 7.31, 36.76], [1.25, 7.31, 35.85], [0.0, 0.76, 34.98], [6.18, 7.29, 34.0], [1.23, 7.33, 33.14], [7.33, 0.76, 32.26], [6.13, 7.18, 31.24], [3.7, 7.31, 42.79], [2.49, 5.12, 42.14], [4.95, 5.12, 41.44], [3.72, 7.31, 40.34], [2.49, 5.12, 39.48], [4.95, 5.12, 38.56], [3.72, 7.31, 37.66], [2.49, 5.12, 36.76], [4.95, 5.12, 35.85], [3.71, 7.31, 34.96], [2.51, 5.13, 34.02], [4.97, 5.08, 33.13], [3.65, 7.41, 32.3], [2.52, 5.03, 31.29], [3.7, 2.94, 42.79], [2.49, 0.75, 42.14], [4.95, 0.75, 41.44], [3.72, 2.94, 40.34], [2.49, 0.75, 39.48], [4.95, 0.75, 38.56], [3.72, 2.93, 37.66], [2.49, 0.75, 36.76], [4.95, 0.75, 35.86], [3.74, 2.94, 34.96], [2.46, 0.76, 34.07], [4.94, 0.75, 33.18], [3.76, 2.88, 32.25], [2.32, 0.88, 31.39]], "relaxed_positions_A": [[6.71, 8.6, 7.61], [0.67, 3.17, 7.76], [1.58, 1.39, 7.95], [2.45, 8.27, 8.11], [4.12, 2.65, 8.78], [1.08, 6.8, 8.6], [4.87, 0.41, 8.62], [7.1, 5.38, 9.02], [0.12, 3.79, 9.14], [3.71, 8.12, 9.18], [4.22, 6.61, 9.27], [6.19, 2.99, 9.67], [2.97, 5.01, 9.82], [6.35, 0.58, 10.24], [1.31, 3.73, 10.32], [2.32, 1.92, 10.73], [3.19, 8.71, 10.64], [6.06, 6.11, 10.79], [5.09, 3.4, 11.45], [0.46, 0.68, 11.73], [1.29, 7.47, 11.84], [2.43, 5.73, 12.18], [4.45, 0.2, 12.36], [0.81, 4.42, 12.65], [4.97, 6.49, 12.63], [6.9, 2.8, 13.08], [0.0, 1.25, 13.19], [3.7, 5.62, 13.19], [4.19, 4.06, 13.3], [6.14, 0.33, 13.71], [2.9, 2.44, 13.72], [6.59, 6.61, 14.05], [1.26, 1.17, 14.24], [2.41, 8.17, 14.57], [3.21, 6.19, 14.65], [6.11, 3.59, 14.9], [4.99, 0.78, 15.43], [0.49, 6.93, 15.69], [1.29, 4.95, 15.76], [2.44, 3.2, 16.1], [4.5, 6.51, 16.29], [0.8, 1.93, 16.62], [4.95, 4.03, 16.62], [6.9, 0.3, 17.03], [0.0, 7.5, 17.14], [3.7, 3.12, 17.14], [4.19, 1.56, 17.26], [6.14, 6.59, 17.66], [2.9, 8.69, 17.67], [6.59, 4.11, 18.0], [1.26, 7.42, 18.19], [2.41, 5.67, 18.53], [3.21, 3.69, 18.6], [6.11, 1.09, 18.86], [4.99, 7.03, 19.38], [0.49, 4.43, 19.64], [1.29, 2.45, 19.71], [2.44, 0.7, 20.05], [4.5, 4.01, 20.24], [0.8, 8.18, 20.57], [4.95, 1.53, 20.58], [6.9, 6.55, 20.98], [0.0, 5.0, 21.1], [3.7, 0.62, 21.1], [4.19, 7.82, 21.21], [6.14, 4.09, 21.62], [2.9, 6.19, 21.62], [6.59, 1.61, 21.95], [1.26, 4.92, 22.14], [2.41, 3.17, 22.48], [3.21, 1.19, 22.55], [6.11, 7.34, 22.81], [4.99, 4.53, 23.34], [0.49, 1.93, 23.59], [1.29, 8.7, 23.67], [2.44, 6.95, 24.0], [4.5, 1.51, 24.19], [0.8, 5.68, 24.52], [4.95, 7.79, 24.53], [6.9, 4.06, 24.94], [0.0, 2.5, 25.05], [3.7, 6.87, 25.05], [4.19, 5.32, 25.16], [6.14, 1.59, 25.54], [3.25, 3.62, 26.17], [6.83, 8.01, 25.77], [1.24, 2.34, 26.1], [2.85, 0.88, 26.71], [3.21, 7.41, 26.51], [6.06, 5.3, 26.68], [5.27, 2.08, 27.51], [-0.1, 8.69, 27.88], [1.34, 6.42, 27.26], [2.96, 4.94, 29.61], [4.8, 8.1, 28.06], [0.74, 3.83, 27.72], [5.4, 5.92, 28.83], [6.99, 2.28, 29.34], [0.22, 0.77, 29.18], [4.55, 5.09, 29.86], [4.97, 3.64, 30.52], [7.05, 8.66, 30.51], [3.07, 2.68, 28.85], [0.25, 5.6, 29.7], [1.79, 0.93, 29.59], [2.48, 7.44, 29.77], [4.59, 5.94, 31.33], [4.69, 0.81, 30.38], [0.04, 5.23, 42.93], [6.22, 3.04, 42.28], [1.29, 3.04, 41.58], [0.06, 5.23, 40.48], [6.22, 3.05, 39.62], [1.29, 3.04, 38.7], [0.06, 5.23, 37.8], [6.22, 3.04, 36.9], [1.29, 3.05, 35.98], [0.05, 5.22, 35.12], [6.25, 3.04, 34.09], [1.31, 3.04, 33.28], [0.07, 5.21, 32.44], [6.73, 3.06, 31.12], [0.04, 0.86, 42.93], [6.22, 7.42, 42.28], [1.29, 7.42, 41.58], [0.06, 0.86, 40.48], [6.22, 7.42, 39.62], [1.29, 7.42, 38.7], [0.06, 0.86, 37.8], [6.22, 7.42, 36.9], [1.27, 7.42, 35.98], [0.03, 0.86, 35.11], [6.2, 7.4, 34.11], [1.27, 7.43, 33.25], [7.34, 0.86, 32.38], [6.13, 7.25, 31.42], [3.74, 7.42, 42.93], [2.52, 5.23, 42.28], [4.99, 5.23, 41.58], [3.76, 7.42, 40.48], [2.52, 5.23, 39.62], [4.99, 5.23, 38.7], [3.76, 7.42, 37.8], [2.52, 5.23, 36.9], [4.99, 5.23, 35.97], [3.74, 7.43, 35.07], [2.54, 5.23, 34.15], [4.96, 5.21, 33.25], [3.64, 7.54, 32.37], [2.35, 5.15, 31.49], [3.74, 3.05, 42.93], [2.52, 0.86, 42.28], [4.99, 0.86, 41.58], [3.76, 3.05, 40.48], [2.52, 0.86, 39.62], [4.99, 0.86, 38.7], [3.76, 3.04, 37.8], [2.52, 0.86, 36.9], [4.97, 0.86, 35.97], [3.76, 3.04, 35.06], [2.48, 0.87, 34.17], [4.93, 0.88, 33.26], [3.82, 2.96, 32.26], [2.28, 0.99, 31.49]], "largest_force_eV_per_A": 0.036}, "notes_on_the_results": {"warnings": ["The joined cell has rearranged, moving an atom of O in Ag₄SiO₄ by 1.9 Å, and another search could end elsewhere.", "Alone, the slab of Ag₄SiO₄ has rearranged, moving an atom of Ag by 1.7 Å, much as in the joined cell. Its bare levels are that slab's, and the work is measured against it.", "The calculated cell of Ag₄SiO₄ differs in shape from its measured one by over 5%, so the fit and the strains may not be the real crystal's."]}, "run_times": ["structure search with the learned potential PET-MAD and D3 (164 atoms): 543 s on 16 vCPUs (AMD EPYC).", "r²SCAN+rVV10 potentials and edges of a bulk crystal in our DFT code (18 atoms): 8 s on 16 vCPUs (AMD EPYC).", "HSE06 band edges of a bulk crystal in our DFT code (18 atoms): 10 s on 16 vCPUs (AMD EPYC).", "r²SCAN+rVV10 relaxation of a slab in our DFT code, 7 runs (56 to 164 atoms): 41 to 1,211 s each on 16 vCPUs (AMD EPYC).", "r²SCAN+rVV10 single point of a slab in our DFT code, 7 runs (56 to 164 atoms): 38 to 1,110 s each on 16 vCPUs (AMD EPYC)."]}